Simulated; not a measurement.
{"formula": "Y2Rh3Ge", "space_group": "P6_3/mmc", "property": "plasma frequency and Fermi velocity", "method": {"name": "r²SCAN", "program": "The DFT code and BoltzTraP2 26.3.1", "known_error": "In our tests on 28 metals, its plasma frequencies missed the measured ones by 13% in the median and were mostly too high, most of all in the magnets Fe and FeSn, at 1.7 and 2.6 times the measured."}, "caution": "Some of these results are doubtful; see the notes after them.", "structure": {"cell": {"a": 5.538, "c": 7.975}, "sites": [["Y", "4f", "1/3", "2/3", 0.0608], ["Rh", "6h", 0.8313, 0.6626, 0.25], ["Ge", "2a", 0, 0, 0]], "relaxed_in": "r²SCAN", "starting_structure": "a calculated one from the Alexandria database"}, "values": {"plasma_frequency_eV": null, "rms_fermi_velocity_1e5_m_per_s": null, "resistivity_times_mean_free_path_1e-16_ohm_m2": null}, "ground_state": {"method": "r²SCAN", "program": "dft", "energy_above_hull_meV_per_atom": 27, "magnetic_order": "none"}, "notes_on_the_results": {"notes": ["The sums over the Fermi surface are at 300 K, without spin–orbit coupling. The plasma frequency is Drude's, unscreened. All electrons are taken to have one mean free path λ, which isn't calculated. Correlations that make electrons heavier are left out. The figures below failed a check, so they are only a guide, and aren't given as values.", "The plasma frequency is 2.55 eV in the ab plane and 4.29 along c, with a root mean square of 3.24. The root-mean-square velocity is 3.13 × 10⁵ m/s. On their own k-mesh, these sums have 0.72 states per eV and atom at the Fermi level.", "The resistivity times λ is 23.8 × 10⁻¹⁶ Ω m² in the ab plane and 9.81 along c, with a harmonic mean of 16.1.", "These figures fail our check of the slopes at some points, where the interpolated ones are about 6% too shallow.", "The remaining notes are on the crystal's structure and ground state.", "The crystal lies 27 meV per atom above another structure of this formula, one from the Materials Project in space group R-3m."]}, "run_times": {"this_property": ["r²SCAN single point with band energies (12 atoms, 245 k-points, bands at 48 k-points): 25 s on 4 vCPUs (Intel Xeon).", "r²SCAN single point with band energies, 25 runs (12 atoms, 245 k-points): from 5 s (bands at 95 k-points) to 61 s (bands at 980 k-points) on 16 vCPUs, summing to 12 min.", "BoltzTraP2, band interpolation and Boltzmann transport, 5 runs (12 atoms, 10 bands): from 4 s (48 irreducible k-points) to 22 s (1,296 irreducible k-points) on 4 vCPUs (AMD EPYC), summing to 44 s.", "BoltzTraP2, band interpolation and Boltzmann transport, 2 runs (12 atoms, 10 bands): 80 s (3,536 irreducible k-points) and 8.9 min (9,792 irreducible k-points) on 32 vCPUs (Intel Xeon).", "Together these used 8.8 vCPU-hours."]}}